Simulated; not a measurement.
{"formula": "RhPt2", "space_group": "Immm", "property": "magnetic ordering temperature, exchange couplings and magnons", "method": {"name": "r²SCAN linear response, with a classical Monte Carlo", "program": "The DFT code and UppASD 6.0.2"}, "notes": ["The spins are turned slightly, with all the electrons free to relax, and the energy is mapped on E = −Σ J e·e over pairs of unit vectors, so a positive J favours parallel spins.", "The model leaves out anisotropy, which can hold a collinear order against a small gain.", "The Curie–Weiss temperature is much rougher than an ordering temperature, and can have the wrong sign where couplings compete.", "A coupling's neighbours are the number of such pairs that an atom of its first site has, on average.", "The values leave out spin–orbit coupling.", "The remaining notes are on the crystal's structure and ground state.", "The magnetic orders were compared without spin–orbit coupling, which is strong on Rh, and can change which is lowest.", "r²SCAN can give a metal moments that are too large, or that the real one lacks, and can choose the wrong order."], "caution": "Some of these results are doubtful; see the notes after them.", "values": {"curie_temperature_K": null, "mean_field_temperature_K": 769, "curie_weiss_temperature_K": 621, "model_keeps_the_order": false, "magnon_bandwidth_meV": null, "mean_spins_with_what_they_induce_μB": {"Rh": 1.13, "Pt": 0.44}, "chief_couplings": [{"pair": "Pt–Pt", "distance_Å": 2.73, "neighbours": 1, "J_meV": 9.4}, {"pair": "Pt–Pt", "distance_Å": 2.76, "neighbours": 2, "J_meV": 10.6}, {"pair": "Pt–Pt", "distance_Å": 2.78, "neighbours": 4, "J_meV": 7.5}, {"pair": "Rh–Rh", "distance_Å": 2.76, "neighbours": 2, "J_meV": 27.3}, {"pair": "Rh–Rh", "distance_Å": 3.92, "neighbours": 2, "J_meV": -10.1}, {"pair": "Rh–Rh", "distance_Å": 4.79, "neighbours": 12, "J_meV": 5.6}, {"pair": "Rh–Pt", "distance_Å": 2.76, "neighbours": 8, "J_meV": 20.1}, {"pair": "Rh–Pt", "distance_Å": 2.78, "neighbours": 2, "J_meV": 17.7}]}, "structure": {"cell": {"a": 2.757, "b": 3.919, "c": 8.287}, "sites": [["Rh", "2a", 0, 0, 0], ["Pt", "4i", 0, 0, 0.3351]], "relaxed_in": "r²SCAN", "starting_structure": "a calculated one from the Alexandria database"}, "ground_state": {"method": "r²SCAN", "program": "dft", "energy_above_hull_meV_per_atom": 0, "magnetic_order": "ferromagnetic"}, "notes_on_the_results": {"notes": ["In this calculation it is a metal.", "All of one atom's couplings add up to: Rh +238, Pt +169 meV. The model fades them out between 12 and 24 Å, and each sum is of the faded ones, though the chief couplings are given whole. Couplings that aren't listed change these sums markedly.", "Cooled in UppASD, the model ends in a spiral with a period of about 43 Å, 0.45 meV per spin below this order. That gain is 0.5% of the cooled state's energy. In that state the Rh–Pt pairs at 2.76 Å that are parallel in this order have a mean cosine of +0.96, and the Rh–Rh pairs at 8.29 Å that are parallel in this order have a mean cosine of +0.77.", "In a classical Monte Carlo (UppASD) the cooled state orders at 500 K, against 769 K in mean field. Since that state isn't the collinear order that was calculated, only the mean-field figure, which is nearly the same for both, is given as a value. Moments this small change their size as they turn, which the model leaves out, so the temperatures may be wrong by a factor of two or more.", "The response is on a k-mesh of 1,944 points, with a smearing of 0.1 eV.", "A metal's distant couplings converge slowly. In our test on 142 metals of up to 16 atoms, by the force theorem, a k-mesh 1.5 times as fine, with the couplings faded out by 36 Å, changed the mean-field temperature by a median 1%. It changed those stiffnesses and magnon speeds that we would give as values by a median 3%, and one in ten by over 14%, and it reversed the order's stability against small turns in 9 of the metals."]}, "run_times": {"this_property": ["r²SCAN single point (3 atoms, 320 k-points, spin-polarised, light settings): 8 s on 4 vCPUs (AMD EPYC).", "r²SCAN single point with exchange couplings (3 atoms, 1,944 k-points, spin-polarised): 22 min on 4 vCPUs (Intel Xeon).", "UppASD, classical Heisenberg Monte Carlo temperature scan with the model's ground state (3 spins and 5,886 couplings per cell, supercells of some thousands of spins): 44 min on 4 vCPUs (AMD EPYC).", "Together these used 4.4 vCPU-hours."]}}